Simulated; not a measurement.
{"formula": "Si", "space_group": "Pm-3n", "property": "electric field gradients and quadrupole couplings", "method": {"name": "r²SCAN", "program": "dft", "known_error": "In our tests on 74 crystals, 83 quadrupole couplings of various elements lay typically 10% from the measured ones, and within 25% four times in five, though small ones can be far off."}, "notes": ["The gradients are for atoms at rest. Vzz is the tensor's principal value of largest size. A site's number counts its element's sites in the structure's order.", "The remaining notes are on the crystal's structure and ground state.", "The gap in r²SCAN is typically 20 to 30% too narrow, by our tests."], "caution": "The crystal's structure or ground state is in some doubt; see the notes after the results.", "structure": {"cell": {"a": 10.188}, "sites": [["Si", "6c", 0.25, 0, 0.5], ["Si", "16i", 0.1837, 0.1837, 0.1837], ["Si", "24k", 0, 0.3079, 0.1172]], "relaxed_in": "r²SCAN", "starting_structure": "a calculated one from the Alexandria database"}, "values": {"sites": {"Si1": {"Vzz_1e21_V_per_m2": 0.71, "asymmetry": 0.0, "Vzz_axis": "along ⟨100⟩"}, "Si2": {"Vzz_1e21_V_per_m2": -0.36, "asymmetry": 0.0, "Vzz_axis": "along ⟨111⟩ (towards a neighbouring Si)"}, "Si3": {"Vzz_1e21_V_per_m2": 0.69, "asymmetry": 0.62, "Vzz_axis": "along ⟨110⟩"}}}, "ground_state": {"method": "r²SCAN", "program": "dft", "energy_above_hull_meV_per_atom": 93, "magnetic_order": "none"}, "notes_on_the_results": {"notes": ["By Löwdin's projections, Si1's p orbital along the axis of Vzz holds 0.92 electrons, and the two across it 0.92 each on average; Si2's p orbital along the axis of Vzz holds 0.93 electrons, and the two across it 0.92 each on average; Si3's p orbital along the axis of Vzz holds 0.92 electrons, and the two across it 0.93 each on average. These counts move charge from anions to cations, so they compare only between sites with like neighbours, and to about 0.03 electron. In our tests an imbalance of under 0.2 electron followed the gradient poorly.", "The remaining notes are on the crystal's structure and ground state.", "Another structure of this formula, a measured one (COD 4104917) in space group Fd-3m, lies 93 meV per atom below the crystal."]}, "run_times": {"this_property": ["r²SCAN single point with electric field gradients (46 atoms, 54 k-points): 10 s on 16 vCPUs (AMD EPYC).", "r²SCAN single point (46 atoms, 54 k-points): 15 s on 16 vCPUs (AMD EPYC).", "Together these used 6.7 vCPU-minutes."]}}